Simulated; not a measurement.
{"formula": "Ba2CaPdO6", "space_group": "Fm-3m", "property": "magnetocrystalline anisotropy and orbital moments", "method": {"name": "r²SCAN with spin–orbit coupling, by second variation with a local stand-in for r²SCAN's exchange–correlation kernel in the spins' response", "program": "dft", "known_error": "On 20 ferromagnetic metals in our tests, given their measured structures and orders, it had the measured easy direction for 15 and the anisotropy constant within a factor of two for 10, but another order can reverse its sign."}, "notes": ["These values belong to the calculated collinear order, which may well not be the real one, and another order would have others.", "The finest k-mesh has 1,344 points, with 162 empty bands and a smearing of 0.1 eV.", "By its cubic symmetry the crystal has no anisotropy of second order.", "The remaining notes are on the crystal's structure and ground state.", "Without a U, r²SCAN can turn an insulating oxide or halide with moments into a metal.", "r²SCAN can give a metal moments that are too large, or that the real one lacks, and can choose the wrong order."], "values": {"anisotropy_constant_MJ_per_m3": null}, "structure": {"cell": {"a": 8.362}, "sites": [["Ba", "8c", 0.25, 0.25, 0.25], ["Ca", "4a", 0, 0, 0], ["Pd", "4b", 0.5, 0.5, 0.5], ["O", "24e", 0.2674, 0, 0]], "relaxed_in": "r²SCAN", "starting_structure": "a calculated one from the Open Quantum Materials Database"}, "ground_state": {"method": "r²SCAN", "program": "dft", "energy_above_hull_meV_per_atom": 91, "magnetic_order": "ferromagnetic"}, "notes_on_the_results": {"notes": ["The cell in which it was calculated lacks the crystal's cubic symmetry, so the constant below is only that cell's error, and isn't given as a value.", "None of the figures below is given as a value, since it is an oxide or a halide that comes out as a metal, which is often false and then spoils the anisotropy.", "Spin–orbit coupling is added to the collinear state by second variation. In r²SCAN the spin moments within atomic spheres are Pd 0.50, O 0.21 μB. The net spin moment gives μ₀M = 0.16 T.", "The easiest direction comes out as [−0.42 −0.42 1]. Spins along [1 −1 0] cost 0.0001 meV per magnetic atom more, and along [1 1 0.85], the hardest, 0.0011. The barrier between the first two is K = 0.0001 MJ/m³, to within about 0.0084 from the k-points and their smearing.", "Orbital moments within atomic spheres, in second variation, with the spins along [−0.42 −0.42 1] and then along [1 −1 0], and positive where parallel to the atom's spin: Pd 0.061 and 0.061; O 0.010 and 0.010 μB.", "The remaining notes are on the crystal's structure and ground state.", "The crystal's relaxation began in space group P2_1/c with 20 atoms in the primitive cell, and ended within 0.03 Å of the higher symmetry of space group Fm-3m."]}, "run_times": {"this_property": ["r²SCAN single point with force-theorem magnetic anisotropy, 2 runs (20 atoms, 168 k-points, spin-polarised): 1.8 min and 6.2 min (1,344-point k-mesh for the non-self-consistent bands) on 16 vCPUs (Intel Xeon).", "pymatgen, Ewald sums of magnetic dipoles: 2 s on 4 vCPUs (AMD EPYC).", "Together these used 2.2 vCPU-hours."]}}